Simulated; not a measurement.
{"formula": "Pt12Cu3Ga", "space_group": "P4/mmm", "property": "Bader charges", "method": {"name": "r²SCAN, with Bader's analysis of the density", "program": "our DFT code", "known_error": "In our tests on over 100 crystals, our DFT code's and VASP's mean charges of an element differed by 0.01 e in the median, and by about 0.3 e at most, in perchlorates, where our DFT code's match a calculation with all the electrons."}, "notes": ["Sites are numbered by element in the order of the structure's list, and are given only where an element's atoms differ by 0.05 e or more.", "A Bader charge is not an oxidation state: in a salt it's usually smaller, and in an alloy it also counts how the atoms share the space.", "Our own script averages the atoms' charges, and gives any maximum of the density on a bond between two like atoms of a non-metal or metalloid to those atoms.", "Electrons between the atoms, as in an electride, count as an atom's unless the density has a maximum there.", "The values leave out spin–orbit coupling."], "values": {"mean_charges_e": {"Pt": -0.21, "Cu": 0.51, "Ga": 1.03}, "charges_of_unlike_sites_e": {"Pt1": -0.17, "Pt2": -0.34, "Pt3": -0.17, "Pt4": -0.17, "Pt5": -0.25}, "mean_basin_volumes_Å3": {"Pt": 16.1, "Cu": 9.9, "Ga": 10.0}}, "structure": {"cell": {"a": 3.877, "c": 15.487}, "sites": [["Pt", "1a", 0, 0, 0], ["Pt", "1b", 0, 0, 0.5], ["Pt", "2g", 0, 0, 0.2488], ["Pt", "4i", 0, 0.5, 0.1242], ["Pt", "4i", 0, 0.5, 0.3735], ["Cu", "1c", 0.5, 0.5, 0], ["Cu", "2h", 0.5, 0.5, 0.2483], ["Ga", "1d", 0.5, 0.5, 0.5]], "relaxed_in": "r²SCAN", "starting_structure": "a calculated one from the Alexandria database"}, "ground_state": {"method": "r²SCAN", "program": "our DFT code", "energy_above_hull_meV_per_atom": 19, "magnetic_order": "none"}, "run_times": {"this_property": ["Our DFT code, r²SCAN single point with Bader charges (16 atoms, 864 k-points): 45 s on 16 vCPUs (Intel Xeon)."]}}